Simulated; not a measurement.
{"formula": "C4H9ClO2S", "space_group": "P2_1/c", "property": "refractive index and optical absorption", "method": {"name": "r²SCAN+rVV10 by independent particles, moved to HSE06's gap, without excitons, local fields, phonons or spin–orbit coupling", "program": "dft", "known_error": "In our tests on three crystals of molecules or rare-gas atoms the refractive index was 6 to 9% too high, partly because their relaxed cells are denser than the measured ones."}, "notes": ["The onsets rest on HSE06's gap, which is too narrow in such crystals, and leave out excitons, which lower a real edge and so take back much of that error, or reverse it. In our two tests, that gap lay 0.3 and 0.4 eV above the measured edge of absorption.", "Coordinates of k are in the reciprocal axes of the conventional cell.", "The remaining notes are on the crystal's structure and ground state.", "In a crystal of molecules, the gap in r²SCAN+rVV10 was typically 35 to 45% narrower than by G₀W₀ in our tests."], "values": {"refractive_index_at_long_wavelengths": 1.65, "electronic_permittivity": 2.74, "refractive_index_at_589_nm": 1.67, "refractive_index_at_589_nm_by_polarisation": {"along a": 1.62, "perpendicular to the ab plane": 1.7, "along b": 1.7}, "birefringence_at_long_wavelengths": 0.078, "birefringence_at_589_nm": 0.081, "abbe_number": 50, "onset_of_direct_absorption_at_1_per_μm_eV": 6.12, "onset_above_band_gap_eV": 0.03, "onset_of_direct_absorption_at_10_per_μm_eV": 6.37, "direct_absorption_at_589_nm_per_μm": 0, "efficiency_of_an_ideal_solar_cell_0.5_μm_thick_by_direct_absorption_percent": 0.0}, "structure": {"cell": {"a": 6.951, "b": 7.272, "c": 14.291, "beta": 110.34}, "sites": [["C", "4e", 0.2219, 0.2372, 0.2576], ["C", "4e", 0.2126, 0.2189, 0.5611], ["C", "4e", 0.2289, 0.5824, 0.1772], ["C", "4e", 0.2771, 0.0882, 0.0481], ["H", "4e", 0.0568, 0.2393, 0.7255], ["H", "4e", 0.047, 0.2102, 0.5458], ["H", "4e", 0.0627, 0.5657, 0.1464], ["H", "4e", 0.2333, 0.5987, 0.4473], ["H", "4e", 0.2603, 0.0924, 0.256], ["H", "4e", 0.2871, 0.2098, 0.8334], ["H", "4e", 0.2554, 0.1233, 0.5122], ["H", "4e", 0.2785, 0.6387, 0.2526], ["H", "4e", 0.2853, 0.6668, 0.129], ["O", "4e", 0.1887, 0.0324, 0.9553], ["O", "4e", 0.3937, 0.5029, 0.6154], ["S", "4e", 0.3456, 0.1396, 0.6859], ["Cl", "4e", 0.2805, 0.6534, 0.919]], "relaxed_in": "r²SCAN+rVV10", "starting_structure": "a measured one from the Crystallography Open Database"}, "ground_state": {"method": "r²SCAN+rVV10", "program": "dft", "energy_above_hull_meV_per_atom": 104, "magnetic_order": "none"}, "notes_on_the_results": {"notes": ["Every transition is moved up by 1.05 eV, which makes the least direct gap 6.10 eV, as in HSE06. That is also its band gap, to within 0.02 eV.", "The transition across r²SCAN+rVV10's least direct gap, at the zone-boundary point k = (0.5, 0, 0), is weak: its Kane energy 2|p|²/m is 0.13 eV, as a mean over polarisations. The first transition at that point whose mean Kane energy is 1 eV or more lies 1.75 eV higher.", "Some polarisation reaches 1 per μm at 6.10 eV, and at 6.31 eV all of them do, a spread of 0.21 eV. The first polarisation lies along b and the last at 40° from c, 90° apart.", "Up to 13 eV, the mean ε₂, smoothed by 0.1 eV, has peaks of 1.1 at 7.3 eV, 3.0 at 8.2 eV, 3.5 at 10.5 eV and 4.0 at 11.6 eV."]}, "run_times": {"this_property": ["HSE06 single point with band energies (68 atoms, 12 k-points, bands at 8 k-points): 61 s on 32 vCPUs (Intel Xeon).", "r²SCAN+rVV10 single point with independent-particle optics (68 atoms, 24 k-points, 264 bands, k·p interpolation between the k-points): 77 s on 16 vCPUs (Intel Xeon).", "r²SCAN+rVV10 single point with independent-particle optics (68 atoms, 24 k-points, 1 k-point for the optics, 111 empty bands): 32 s on 16 vCPUs (Intel Xeon).", "Together these used 62 vCPU-minutes."]}}